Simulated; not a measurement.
{"formula": "CuInHfS4", "space_group": "Imma", "property": "point defect", "of": {"defect": "S vacancy", "site": ["S", "8i", 0.2469, 0.25, 0.0085]}, "method": {"name": "HSE06 supercell at one k-point, with the atoms held where r²SCAN left them after a search in PBEsol, and corrected for its size", "program": "VASP 6.6.1, with our DFT code for the band gap and the permittivities, and pydefect 0.10.1 for the correction", "known_error": "Seven anion vacancies' levels were 0.5 eV from measured ones on average."}, "notes": ["Charges from +2 to 0 were calculated, in a supercell of 56 atoms whose images lie 10.4 Å apart. There, at one mean-value k-point, away from Γ, VASP relaxed eight defect structures with PBEsol, and then, with r²SCAN, the best at each charge that the defect held. A relaxation stops, often at its first step in the second functional, once it is predicted to gain under 4 meV more in the first or 8 meV in the second, and that gain is counted. One that runs out of steps may have up to 50 meV left. The size correction (after Kumagai and Oba) uses a static permittivity of 16 to 31 by axis, from our DFT code's perturbation theory with r²SCAN. That functional gives this crystal a direct gap of only 0.54 eV, so the permittivity is a rough one, from a coarse k-mesh that avoids the points of high symmetry. Of two sites it is on the one that is lowest at a charge of +2, by 0.24 eV in PBEsol. Its other charges were started only there, and on another site its levels may differ.", "Only the nearest neighbours are listed, so longer bonds may be left out.", "The remaining notes are on the crystal's structure and ground state.", "r²SCAN puts Cu's and Ag's filled d levels too high, so such a compound's gap is typically 0.6 to 1.1 eV too narrow, and can close."], "caution": "Some of these results are doubtful; see the notes after them.", "values": {"host_band_gap_eV": 1.3, "stable_charges": [2, 0], "further_charges_may_be_stable": true, "transition_levels": [{"charges": "+2/0", "above_valence_band_eV": 1.15, "below_conduction_band_eV": 0.14}]}, "structure": {"cell": {"a": 7.321, "b": 7.398, "c": 10.643}, "sites": [["Cu", "4e", 0, 0.25, 0.6203], ["In", "4a", 0, 0, 0], ["Hf", "4c", 0.25, 0.25, 0.25], ["S", "8h", 0, 0.0093, 0.2546], ["S", "8i", 0.2469, 0.25, 0.0085]], "relaxed_in": "r²SCAN", "starting_structure": "a calculated one from the Alexandria database"}, "ground_state": {"method": "r²SCAN", "program": "our DFT code", "energy_above_hull_meV_per_atom": 26, "magnetic_order": "none"}, "notes_on_the_results": {"notes": ["VASP then ran HSE06 on two of the defect's structures and on the perfect cell, with the atoms held. Those are the states that were stable in r²SCAN or might become so, and the hybrid hasn't tested any other charge. The valence-band top is the perfect cell's highest level, moved by r²SCAN's step from its k-point to the true top, and the gap of 1.3 eV is HSE06's by our DFT code. These values leave out spin–orbit coupling, which hardly changes the ground state's gap.", "As the Fermi level rises through the gap, the defect's charge goes from +2 to 0. (+2/0) lies 1.15 eV above the valence-band top and 0.14 eV below the conduction-band bottom. It takes more than one electron at once (negative U), and there the charge +1 lies 0.10 eV higher by a hydrogen-like estimate. No negative state was found to be stable in the gap.", "Counting from the valence-band top, the study from r²SCAN's energies, in the same gap, has (+2/0) at 1.10 eV.", "At a charge of +2, its nearest Cu (at first 2.31 Å away) moves about 0.7 Å outwards, its nearest Hf (at first 2.57 Å away) moves about 0.4 Å outwards, and its 2 nearest In (at first 2.59 Å away) move about 0.25 Å outwards. At a charge of 0, one In atom nearby moves 1.2 Å towards the site, and then has 4 S at 2.66 to 3.10 Å and 1 In at 3.20 Å.", "No run was made at a negative charge, since the search stops where PBEsol shows no level of the defect's own for more electrons, so such a state isn't ruled out."]}, "run_times": {"this_property": ["Our DFT code, r²SCAN single point (14 atoms, 45 k-points): 16 s on 4 vCPUs (Intel Xeon).", "Our DFT code, HSE06 single point (14 atoms, 4×4×4 k-mesh): 1.7 min on 16 vCPUs (Intel Xeon).", "Our DFT code, r²SCAN single point with band energies (14 atoms, 4×4×4 k-mesh, bands at 4 k-points): 14 s on 4 vCPUs (Intel Xeon).", "Our DFT code, r²SCAN DFPT permittivity and Born charges with their ground state (14 atoms, 3×3×3 k-mesh): 4.8 min on 16 vCPUs (Intel Xeon).", "Our DFT code, r²SCAN DFPT Γ-point phonons with their ground state (14 atoms, 3×3×3 k-mesh): 13 min on 16 vCPUs (Intel Xeon).", "pydefect, finite-size charge corrections, 7 runs: 2 to 3 s each on 4 vCPUs (AMD EPYC), summing to 16 s.", "Its runs, timed or not, include those on the perfect crystal, and the semilocal search for the defect's structures."]}}